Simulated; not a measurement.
{"property": "migration barrier of a dopant or an impurity", "host": "Ti", "host_structure": "hcp", "guest": "Al", "defect": "Al on a site of Ti, paired with a vacancy of Ti", "definition": "The highest point of the lowest path that was found on which the guest can travel without end in at least one direction, counted from the defect's lowest form (a form is a relaxed local minimum). As for diffusion in equilibrium, the path needn't pass through that form, though a guest that starts there has to get out of it first. Only paths on which the vacancy stays within 4.2 Å of the guest's site count, so the path has any way that the vacancy needs round the guest as well as their exchange. It leaves out the energy to form the vacancy.", "method": "Plane-wave PAW DFT in our DFT code, on the host's r²SCAN lattice, with the supercell fixed and all atoms free. Forms were relaxed from many starts and joined by climbing-image elastic bands, in r²SCAN at 420 eV, in 96 sites with 2×2×2 k-points. In all it took 8 relaxations and 11 bands in r²SCAN. r²SCAN's barrier is from single points on the deciding structures, at 520 eV with 4×4×3 k-points. It has no spin polarisation. There is no zero-point, thermal, spin–orbit or added dispersion term.", "known_errors": "r²SCAN missed 10 measured activation energies of solutes in Cu and Al by 0.23 eV on average (at worst 0.56 too low). No other host was checked. The search can miss a lower form or path. A second one, with other random starts and twice the effort, moved 3 of 97 barriers by over 0.1 eV. VASP, on the same structures, came within 0.02 eV of 18 r²SCAN barriers of closed-shell defects in hosts with a gap, on average, and 0.11 at worst.", "migration_barrier_eV": {"r2SCAN": 0.97}, "r2SCAN_barrier_is_for_travel": "within the (0 0 1) plane", "highest_hop_in_which_the_guest_moves": {"top_over_the_lowest_form_eV": {"r2SCAN": 0.97}, "top_over_its_own_lower_end_in_r2SCAN_as_relaxed_eV": 0.87}, "diffusion_by_thermal_vacancies": {"about": "The activation energy is the formation energy, less the binding (positive if they attract), plus the migration barrier, all in r²SCAN.", "r2SCAN_vacancy_formation_eV": 2.34, "r2SCAN_binding_of_the_lowest_pair_eV": 0.03, "r2SCAN_activation_energy_eV": 3.28}, "directions": {"about": "These are r²SCAN's as relaxed, and those by extent count from form A. Directions and planes are in the conventional cell, and stand for their equivalents, which together may span more dimensions than one path does. All but the lowest had a lighter search, and so are upper bounds.", "r2SCAN_barriers_by_extent_of_travel_eV": {"within the (0 0 1) plane": 0.97, "in all three dimensions": 1.16}}, "path": {"about": "Structures and energies here are r²SCAN's as relaxed, before the final single points, and energies count from form A. A letter stands for all of a form's copies by symmetry, and a hop may be taken either way. Up to five of the lowest forms are listed, with those on the path. Other atoms than those named may lie well off their sites.", "forms": {"A": {"r2SCAN_energy_eV": 0.0, "is": "Al on a site of Ti, with a site of Ti empty 4.1 Å from its own. Nearest to the guest are 12 Ti at 2.82 to 2.93 Å."}, "B": {"r2SCAN_energy_eV": 0.05, "is": "Al on a site of Ti, with a site of Ti empty 2.9 Å from its own. Nearest to the guest are 11 Ti at 2.81 to 2.93 Å."}, "C": {"r2SCAN_energy_eV": 0.09, "is": "Al on a site of Ti, with a site of Ti empty 2.9 Å from its own. Nearest to the guest are 11 Ti at 2.83 to 2.99 Å."}}, "hops": [{"hop": 1, "between": ["C", "A"], "largest_moves": "Ti by 2.9 Å", "r2SCAN_energies_along_it_eV": [0.09, 0.27, 0.51, 0.65, 0.55, 0.3, 0.11, 0.0]}, {"hop": 2, "between": ["B", "C"], "largest_moves": "Ti by 2.8 Å", "r2SCAN_energies_along_it_eV": [0.05, 0.18, 0.51, 0.7, 0.67, 0.45, 0.18, 0.09]}, {"hop": 3, "between": ["C", "C"], "largest_moves": "Al by 3.0 Å", "r2SCAN_energies_along_it_eV": [0.09, 0.2, 0.5, 0.83, 0.97, 0.83, 0.5, 0.2, 0.09], "is_the_highest": true}], "a_sequence_of_hops_that_repeats": [1, 2, 2, 3, 1], "at_the_highest_saddle": "Nearest to the guest are 8 Ti at 2.62 to 3.00 Å."}, "r2SCAN_as_relaxed_by_sites_in_the_supercell_eV": {"96": 0.97}, "structures": {"about": "The cells are the host's r²SCAN ones. The atoms are those within 4.5 Å of the guest, in Å from it, as r²SCAN relaxed them. The saddle needn't lie beside the lowest form.", "space_group": "P6_3/mmc (194)", "conventional_cell_ang": [[2.935, 0.0, 0.0], [-1.468, 2.542, 0.0], [0.0, 0.0, 4.639]], "supercell_ang": [[11.742, 0.0, 0.0], [-5.871, 10.168, 0.0], [0.0, 0.0, 13.918]], "lowest_form": ["Al 0.00 0.00 0.00", "Ti -0.09 1.61 2.32", "Ti 1.35 -0.88 2.32", "Ti -0.02 1.66 -2.31", "Ti 1.43 -0.85 -2.31", "Ti -1.47 -0.85 2.29", "Ti -1.46 -0.85 -2.31", "Ti 1.45 2.52 0.00", "Ti 2.91 0.00 0.00", "Ti 1.40 -2.55 -0.02", "Ti -1.51 2.49 -0.02", "Ti -1.45 -2.54 -0.01", "Ti -2.93 0.01 -0.01", "Ti 2.94 1.70 -2.26", "Ti -3.00 1.70 2.33", "Ti -0.02 -3.45 2.33", "Ti -3.00 1.69 -2.36", "Ti -0.04 -3.44 -2.35"], "highest_saddle": ["Al 0.00 0.00 0.00", "Ti -2.27 -1.31 0.00", "Ti 1.13 0.65 2.44", "Ti 1.13 0.65 -2.44", "Ti 2.44 1.41 0.00", "Ti -1.93 0.53 -2.24", "Ti -1.93 0.53 2.24", "Ti -0.51 -1.93 2.24", "Ti -0.50 -1.93 -2.24", "Ti -0.42 -3.65 0.00", "Ti -3.38 1.46 0.00", "Ti -0.50 3.03 2.24", "Ti -0.50 3.03 -2.24", "Ti 2.37 -1.95 2.24", "Ti 2.37 -1.95 -2.24", "Ti 3.85 -1.06 0.00", "Ti 1.01 3.87 0.00", "Ti 2.40 -3.70 0.00", "Ti -2.00 3.93 0.00"]}, "warnings_in_any_run_including_those_set_aside": {"cutoff_below_recommended": "The cutoff of 420 eV is below the recommended 500 eV."}, "run_times": ["a stretch of the search, which is many r²SCAN relaxations and elastic bands, in our DFT code, 2 runs (95 atoms): 4,616 to 6,614 s each on 16 vCPUs (AMD EPYC).", "r²SCAN single point, at the higher cutoff and on the finer mesh, in our DFT code, 6 runs (95 atoms): 261 to 334 s each on 16 vCPUs (AMD EPYC).", "r²SCAN relaxation and single point of a cell without the pair, in our DFT code, 3 runs (95 to 96 atoms): 350 to 453 s each on 16 vCPUs (AMD EPYC)."]}